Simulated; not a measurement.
{"material": "Fm-3m MnSe(100) on Pnma GeSe(001)", "family": "junctions of semiconductors and insulators", "design": {"substrate": "GeSe", "film": "MnSe", "fit": 1}, "method": "One abrupt interface between two stoichiometric slabs in vacuum, at 0 K, with the film strained to the substrate. Indices are on the axes of each space group's standard setting. Each crystal was relaxed beforehand in r²SCAN+rVV10 in VASP. The learned potential PET-MAD ranked its faces and endings, and with D3 chose the arrangement, and but for magnetic metals and some other magnets set the film's thinning and inner displacements and each slab's far face, which DFT holds as they are. r²SCAN+rVV10 in our DFT code (PAW, 480 eV, dipole correction) relaxed up to 6 Å on each side of the interface, and the same atoms of each slab alone, for up to three pairs of endings. The values are those of the pair with the highest work of separation less the cost of its two cuts, which is the potential's less what the bare slabs gain in DFT. Band edges are those of the unstrained bulk crystals in HSE06, plus any spin–orbit shift from r²SCAN in VASP, lined up by the atoms' potentials in each slab's middle, and followed to the interface along any field there.", "check_against_measurements": {"summary": "The valence offsets were compared with published measurements on 103 pairs, whatever face was measured, and the conduction offsets on 40, many of them derived from measured gaps. They were 0.91 and 0.93 eV off (root mean square). Half of the valence offsets were within 0.38 eV, but 19 missed by over 1 eV, and the worst by 3.9 eV. Sorted afterwards, those with a face that is said to be made neutral by a partly filled plane, or with a warning of a field, did no better than predicting no change, and those with a gap of over 6 eV were about 1.2 eV off. The work and the dipole are unchecked. About a fifth of the library was added after this comparison: most of its magnets, ordered alloys and semimetals, every crystal of over 24 atoms, and those with Pr, Nd or a noble gas.", "properties": {"valence offset": {"bar": "missed, with a mean error in a change of 0.92 eV, against a bar of 0.35 and 1.76 for predicting no change", "least_change_taken_as_resolved": "0.95 eV"}, "conduction offset": {"bar": "missed, with a mean error in a change of 0.70 eV, against a bar of 0.35 and 1.42 for predicting no change", "least_change_taken_as_resolved": "0.95 eV"}}}, "known_limit": "Our DFT code often warns that a k-mesh, which is shifted off Γ, lacks the crystal's symmetry. For 107 bulk crystals with that warning, the HSE06 gaps were within 0.1 eV of VASP's. Its effect on the slabs is untested.", "warnings": ["HSE06 can miss a magnet's gap by over 1 eV. It makes those of iron(III)'s and chromium(III)'s oxides too wide, and those of manganese(II)'s compounds too narrow.", "Nothing tests how far the two crystals would react in time, or whether this interface could be grown. Other faces, endings or oxygen contents can give very different values."], "caution": "Some of these results are doubtful; see the notes after them.", "substrate": {"formula": "GeSe", "space_group": "Pnma", "lattice_lengths_A": [10.904, 3.785, 4.571], "face": "(001)", "cells_in_the_ending": 1, "outer_planes_before_relaxing": "Ge, Se₂ at 1.8 Å, Ge at 2.3 Å", "on_the_relaxed_bare_face": "each element's outermost atom lies at a depth of 0.0 Å for Ge and 1.2 Å for Se", "hse06_gap_eV": 1.33, "r2scan_rvv10_gap_without_spin_orbit_coupling_eV": 1.04, "spin_orbit_coupling_included": true, "bare_ionisation_energy_eV": 4.86, "bare_electron_affinity_eV": 3.53}, "film": {"formula": "MnSe", "space_group": "Fm-3m", "lattice_lengths_A": [5.398, 5.398, 5.398], "face": "(100)", "cells_in_the_ending": 1, "outer_planes_before_relaxing": "Mn₂Se₂, Mn₂Se₂ at 2.7 Å", "on_the_relaxed_bare_face": "each element's outermost atom lies at a depth of 0.0 Å for Se and 0.3 Å for Mn", "space_group_note": "The group is that without the spins. The cell was relaxed in a magnetic order of lower symmetry.", "note": "The lattice lengths are the unstrained crystal's, and the bare levels the strained film's.", "hse06_gap_eV": 2.2, "r2scan_rvv10_gap_without_spin_orbit_coupling_eV": 1.45, "spin_orbit_coupling_included": true, "bare_ionisation_energy_eV": 4.96, "bare_electron_affinity_eV": 2.77}, "fit": "3 cells of MnSe(100) on 2 of GeSe(001), with [01-1] along [010], in 82.6 Å² and 188 atoms; the film is strained by −0.8% and −4.8% in the plane and +1.7% along its normal", "values": {"valence_offset_eV": 0.11, "conduction_offset_eV": 0.98, "work_of_separation_J_per_m2": 0.43, "shortest_distance_across_A": 2.68, "interface_dipole_eV": 0.21, "alignment": "between types I and II, as the two valence edges are nearly level"}, "standard_errors": {}, "definitions": {"valence_offset_eV": "The film's valence edge less the substrate's.", "conduction_offset_eV": "The film's conduction edge less the substrate's.", "work_of_separation_J_per_m2": "The energy to part the interface into two relaxed slabs, with the film still strained.", "shortest_distance_across_A": "The shortest distance between an atom of the substrate and one of the film.", "interface_dipole_eV": "How far joining raises the film's levels against the substrate's, from where a common vacuum level puts them."}, "search": ["the learned potential PET-MAD, with D3's dispersion, relaxed 32 placings, and has a work of separation of 0.39 J/m² for this one", "GeSe ends, before relaxing and in one cell of its face, in Ge, Se₂ at 1.8 Å, Ge at 2.3 Å", "MnSe ends, before relaxing and in one cell of its face, in Mn₂Se₂, Mn₂Se₂ at 2.7 Å", "the potential has no spin, and was given Mg in place of Mn"], "other_endings": [], "bonding": "shortest distance across 2.68 Å (Mn–Ge, the film's atom first); contacts within 1.17 times their covalent radii and 0.7 Å of both atoms' shortest: Mn–Ge 2.4 per nm² at 2.68 Å", "magnetism": ["bulk MnSe is antiferromagnetic, with 4.4 µB on Mn, which came lowest from 3 collinear starts in VASP's r²SCAN before it was relaxed, by 59 meV for each magnetic atom; longer and non-collinear orders weren't tried, and the real crystal's may differ", "in our DFT code's spheres, which differ from VASP's, its magnetic atoms nearest the interface have 4.2 to 4.3 µB on Mn, against 4.3 µB on Mn at the bare face; inside the slab they have 4.3 µB on Mn", "MnSe's cells are counted as magnetic ones, and its slab's moments needn't cancel", "MnSe's spin–orbit shifts are for one arbitrary direction of its spins", "with spins started as in the bulk, the joined cell has 0.0 µB, and its parts 0.0"], "moments_of_the_structures_atoms_bohr_magnetons": [-0.0, 0.0, 0.0, -0.0, -0.0, 0.0, 0.0, -0.0, -0.0, 0.0, -0.0, -0.0, -0.0, 0.0, 0.0, 0.0, 0.0, 0.0, 0.0, -0.0, 0.0, 0.0, -0.0, -0.0, -0.0, -0.0, -0.0, -0.0, -0.0, 0.0, 0.0, 0.0, 0.0, -0.0, 0.0, 0.0, -0.0, -0.01, 0.0, -0.01, -0.0, 0.0, 0.0, -0.0, -0.0, 0.0, 0.0, -0.0, -0.0, 0.0, 0.0, -0.0, -0.0, 0.0, 0.0, -0.0, -0.0, 0.0, -0.0, 0.0, -0.0, 0.0, 0.0, 0.0, 0.0, 0.0, 0.0, 0.0, 0.0, -0.0, -0.0, -0.0, -0.0, 0.0, -0.0, -0.0, 0.0, 0.01, -0.0, 0.01, 4.31, 0.02, -4.31, -0.02, 4.3, -0.01, -4.3, 0.01, 4.28, 0.0, -4.28, -0.0, 4.28, -0.0, -4.28, 0.0, 4.28, 0.0, -4.28, -0.0, 4.28, 0.0, -4.28, -0.0, 4.28, -0.0, -4.28, 0.0, 4.29, 0.0, -4.29, -0.0, 4.23, -0.02, -4.27, 0.02, 4.31, 0.02, -4.31, -0.02, 4.3, -0.01, -4.3, 0.01, 4.28, 0.0, -4.28, -0.0, 4.28, -0.0, -4.28, 0.0, 4.28, -0.0, -4.28, 0.0, 4.28, 0.0, -4.28, -0.0, 4.28, -0.0, -4.28, 0.0, 4.29, 0.01, -4.29, -0.01, 4.27, -0.02, -4.29, 0.02, 4.31, 0.02, -4.31, -0.02, 4.3, -0.01, -4.3, 0.01, 4.28, 0.0, -4.28, -0.0, 4.28, -0.0, -4.28, 0.0, 4.28, 0.0, -4.28, -0.0, 4.28, 0.0, -4.28, -0.0, 4.28, -0.0, -4.28, 0.0, 4.29, 0.01, -4.29, -0.01, 4.29, -0.01, -4.23, 0.01], "structure": {"cell_A": [[7.571, 0.0, 0.0], [0.0, 10.904, 0.0], [0.0, 0.0, 61.44]], "symbols": "Ge Se Se Ge Ge Se Se Ge Ge Se Se Ge Ge Se Se Ge Ge Se Se Ge Ge Se Se Ge Ge Se Se Ge Ge Se Se Ge Ge Se Se Ge Ge Se Se Ge Ge Se Se Ge Ge Se Se Ge Ge Se Se Ge Ge Se Se Ge Ge Se Se Ge Ge Se Se Ge Ge Se Se Ge Ge Se Se Ge Ge Se Se Ge Ge Se Se Ge Mn Se Mn Se Mn Se Mn Se Mn Se Mn Se Mn Se Mn Se Mn Se Mn Se Mn Se Mn Se Mn Se Mn Se Mn Se Mn Se Mn Se Mn Se Mn Se Mn Se Mn Se Mn Se Mn Se Mn Se Mn Se Mn Se Mn Se Mn Se Mn Se Mn Se Mn Se Mn Se Mn Se Mn Se Mn Se Mn Se Mn Se Mn Se Mn Se Mn Se Mn Se Mn Se Mn Se Mn Se Mn Se Mn Se Mn Se Mn Se Mn Se Mn Se Mn Se Mn Se Mn Se Mn Se", "substrate_atoms": 80, "positions_from_the_learned_potential_A": [[2.84, 0.51, 6.87], [0.95, 1.53, 8.23], [2.84, 9.2, 8.15], [0.94, 4.1, 8.7], [0.94, 9.58, 9.83], [2.84, 3.81, 10.37], [0.95, 7.09, 10.45], [2.84, 1.29, 11.02], [2.84, 6.82, 12.14], [0.95, 1.61, 12.7], [2.84, 9.29, 12.81], [0.95, 4.11, 13.29], [0.95, 9.56, 14.51], [2.84, 3.84, 14.99], [0.95, 7.06, 15.09], [2.84, 1.34, 15.57], [2.84, 6.8, 16.79], [0.95, 1.61, 17.27], [2.84, 9.29, 17.38], [0.95, 4.11, 17.86], [0.95, 9.56, 19.08], [2.84, 3.84, 19.56], [0.95, 7.06, 19.66], [2.84, 1.34, 20.14], [2.84, 6.8, 21.37], [0.95, 1.61, 21.85], [2.84, 9.29, 21.95], [0.95, 4.11, 22.43], [0.95, 9.56, 23.65], [2.84, 3.84, 24.13], [0.95, 7.07, 24.17], [2.84, 1.35, 24.81], [2.84, 6.75, 25.86], [0.95, 1.58, 26.53], [2.84, 9.28, 26.53], [0.95, 4.06, 27.12], [0.95, 9.51, 28.22], [2.84, 3.74, 28.83], [0.95, 6.94, 28.47], [2.84, 6.04, 29.84], [6.62, 0.51, 6.87], [4.73, 1.53, 8.23], [6.62, 9.2, 8.15], [4.73, 4.1, 8.7], [4.73, 9.58, 9.83], [6.62, 3.81, 10.37], [4.73, 7.09, 10.45], [6.62, 1.29, 11.02], [6.63, 6.82, 12.14], [4.73, 1.61, 12.7], [6.62, 9.29, 12.81], [4.73, 4.11, 13.29], [4.73, 9.56, 14.51], [6.62, 3.84, 14.99], [4.73, 7.06, 15.09], [6.62, 1.34, 15.57], [6.62, 6.8, 16.79], [4.73, 1.61, 17.27], [6.62, 9.29, 17.38], [4.73, 4.11, 17.86], [4.73, 9.56, 19.08], [6.62, 3.84, 19.56], [4.73, 7.06, 19.66], [6.62, 1.34, 20.14], [6.62, 6.8, 21.37], [4.73, 1.61, 21.85], [6.62, 9.29, 21.95], [4.73, 4.11, 22.43], [4.73, 9.56, 23.65], [6.62, 3.84, 24.13], [4.73, 7.07, 24.17], [6.63, 1.35, 24.8], [6.63, 6.75, 25.85], [4.74, 1.58, 26.52], [6.62, 9.27, 26.53], [4.74, 4.06, 27.12], [4.73, 9.51, 28.22], [6.63, 3.74, 28.84], [4.73, 6.94, 28.47], [6.63, 6.04, 29.84], [6.62, 6.44, 54.32], [0.94, 8.25, 54.57], [2.83, 6.44, 54.32], [4.73, 8.25, 54.57], [0.94, 8.26, 51.79], [2.83, 6.44, 51.65], [4.72, 8.26, 51.79], [6.62, 6.44, 51.65], [2.83, 6.44, 48.91], [4.72, 8.26, 48.91], [6.62, 6.44, 48.91], [0.94, 8.26, 48.91], [4.73, 8.26, 46.17], [6.62, 6.44, 46.17], [0.94, 8.26, 46.17], [2.83, 6.44, 46.17], [6.62, 6.44, 43.42], [0.95, 8.26, 43.42], [2.84, 6.44, 43.42], [4.73, 8.26, 43.42], [0.95, 8.26, 40.68], [2.84, 6.44, 40.68], [4.74, 8.26, 40.68], [6.63, 6.44, 40.68], [2.85, 6.44, 37.94], [4.74, 8.26, 37.94], [6.63, 6.44, 37.94], [0.96, 8.26, 37.94], [4.74, 8.26, 35.07], [6.63, 6.44, 35.19], [0.95, 8.26, 35.07], [2.84, 6.44, 35.19], [6.63, 6.45, 32.54], [0.95, 8.28, 32.3], [2.84, 10.08, 32.54], [4.74, 8.28, 32.3], [6.62, 10.07, 54.32], [0.94, 0.98, 54.57], [2.83, 10.07, 54.32], [4.73, 0.98, 54.57], [0.94, 0.99, 51.79], [2.83, 10.07, 51.65], [4.72, 0.99, 51.79], [6.62, 10.07, 51.65], [2.83, 10.07, 48.91], [4.72, 0.99, 48.91], [6.62, 10.07, 48.91], [0.94, 0.99, 48.91], [4.73, 0.99, 46.17], [6.62, 10.07, 46.17], [0.94, 0.99, 46.17], [2.83, 10.07, 46.17], [6.62, 10.07, 43.42], [0.95, 0.99, 43.42], [2.84, 10.07, 43.42], [4.73, 0.99, 43.42], [0.95, 0.99, 40.68], [2.84, 10.07, 40.68], [4.74, 0.99, 40.68], [6.63, 10.07, 40.68], [2.85, 10.07, 37.94], [4.74, 0.99, 37.94], [6.63, 10.07, 37.94], [0.96, 0.99, 37.94], [4.74, 0.99, 35.05], [6.63, 10.08, 35.19], [0.95, 0.99, 35.05], [2.84, 10.08, 35.19], [6.63, 10.08, 32.54], [0.95, 0.97, 32.22], [2.84, 2.78, 32.47], [4.73, 0.97, 32.22], [6.62, 2.8, 54.32], [0.94, 4.62, 54.57], [2.83, 2.8, 54.32], [4.73, 4.62, 54.57], [0.94, 4.62, 51.79], [2.83, 2.8, 51.65], [4.72, 4.62, 51.79], [6.62, 2.8, 51.65], [2.83, 2.8, 48.91], [4.72, 4.62, 48.91], [6.62, 2.8, 48.91], [0.94, 4.62, 48.91], [4.73, 4.62, 46.17], [6.62, 2.8, 46.17], [0.94, 4.62, 46.17], [2.83, 2.8, 46.17], [6.62, 2.8, 43.42], [0.95, 4.62, 43.42], [2.84, 2.8, 43.42], [4.73, 4.62, 43.42], [0.95, 4.62, 40.68], [2.84, 2.8, 40.68], [4.74, 4.62, 40.68], [6.63, 2.8, 40.68], [2.85, 2.8, 37.94], [4.74, 4.62, 37.94], [6.63, 2.8, 37.94], [0.96, 4.62, 37.94], [4.74, 4.61, 35.09], [6.63, 2.79, 35.17], [0.95, 4.61, 35.09], [2.84, 2.79, 35.17], [6.63, 2.78, 32.47], [0.95, 4.59, 32.32], [2.84, 6.45, 32.54], [4.73, 4.59, 32.32]], "relaxed_positions_A": [[2.84, 0.51, 6.87], [0.95, 1.53, 8.23], [2.84, 9.2, 8.15], [0.94, 4.1, 8.7], [0.94, 9.58, 9.83], [2.84, 3.81, 10.37], [0.95, 7.09, 10.45], [2.84, 1.29, 11.02], [2.84, 6.82, 12.14], [0.95, 1.61, 12.7], [2.84, 9.29, 12.81], [0.95, 4.11, 13.29], [0.95, 9.56, 14.51], [2.84, 3.84, 14.99], [0.95, 7.06, 15.09], [2.84, 1.34, 15.57], [2.84, 6.8, 16.79], [0.95, 1.61, 17.27], [2.84, 9.29, 17.38], [0.95, 4.11, 17.86], [0.95, 9.56, 19.08], [2.84, 3.84, 19.56], [0.95, 7.06, 19.66], [2.84, 1.34, 20.14], [2.84, 6.8, 21.37], [0.95, 1.61, 21.85], [2.84, 9.29, 21.95], [0.95, 4.11, 22.43], [0.95, 9.56, 23.65], [2.84, 3.84, 24.13], [0.94, 7.07, 24.2], [2.84, 1.36, 24.82], [2.84, 6.73, 25.88], [0.95, 1.61, 26.55], [2.84, 9.29, 26.52], [0.95, 4.09, 27.14], [0.95, 9.52, 28.23], [2.84, 3.73, 28.87], [0.95, 6.94, 28.46], [2.84, 6.05, 29.89], [6.62, 0.51, 6.87], [4.73, 1.53, 8.23], [6.62, 9.2, 8.15], [4.73, 4.1, 8.7], [4.73, 9.58, 9.83], [6.62, 3.81, 10.37], [4.73, 7.09, 10.45], [6.62, 1.29, 11.02], [6.63, 6.82, 12.14], [4.73, 1.61, 12.7], [6.62, 9.29, 12.81], [4.73, 4.11, 13.29], [4.73, 9.56, 14.51], [6.62, 3.84, 14.99], [4.73, 7.06, 15.09], [6.62, 1.34, 15.57], [6.62, 6.8, 16.79], [4.73, 1.61, 17.27], [6.62, 9.29, 17.38], [4.73, 4.11, 17.86], [4.73, 9.56, 19.08], [6.62, 3.84, 19.56], [4.73, 7.06, 19.66], [6.62, 1.34, 20.14], [6.62, 6.8, 21.37], [4.73, 1.61, 21.85], [6.62, 9.29, 21.95], [4.73, 4.11, 22.43], [4.73, 9.56, 23.65], [6.62, 3.84, 24.13], [4.73, 7.07, 24.2], [6.63, 1.36, 24.82], [6.62, 6.73, 25.88], [4.73, 1.61, 26.55], [6.63, 9.29, 26.52], [4.73, 4.09, 27.14], [4.73, 9.52, 28.23], [6.63, 3.73, 28.87], [4.73, 6.94, 28.46], [6.62, 6.05, 29.89], [6.63, 6.43, 54.26], [0.95, 8.25, 54.51], [2.84, 6.43, 54.26], [4.74, 8.25, 54.51], [0.95, 8.25, 51.73], [2.84, 6.43, 51.59], [4.74, 8.25, 51.73], [6.63, 6.43, 51.59], [2.84, 6.44, 48.85], [4.74, 8.25, 48.85], [6.63, 6.44, 48.85], [0.95, 8.25, 48.85], [4.74, 8.25, 46.11], [6.63, 6.44, 46.11], [0.95, 8.25, 46.11], [2.85, 6.44, 46.11], [6.64, 6.44, 43.36], [0.96, 8.25, 43.36], [2.85, 6.44, 43.36], [4.74, 8.25, 43.36], [0.96, 8.25, 40.62], [2.86, 6.44, 40.62], [4.75, 8.25, 40.62], [6.64, 6.44, 40.62], [2.86, 6.44, 37.88], [4.75, 8.25, 37.88], [6.65, 6.44, 37.88], [0.97, 8.25, 37.88], [4.71, 8.25, 35.02], [6.61, 6.44, 35.16], [0.92, 8.25, 35.02], [2.83, 6.44, 35.16], [6.67, 6.45, 32.54], [0.97, 8.28, 32.28], [2.88, 10.08, 32.56], [4.75, 8.28, 32.28], [6.63, 10.07, 54.26], [0.95, 0.98, 54.51], [2.84, 10.07, 54.26], [4.74, 0.98, 54.51], [0.95, 0.98, 51.73], [2.84, 10.07, 51.59], [4.74, 0.98, 51.73], [6.63, 10.07, 51.59], [2.84, 10.07, 48.85], [4.74, 0.98, 48.85], [6.63, 10.07, 48.85], [0.95, 0.98, 48.85], [4.74, 0.98, 46.11], [6.63, 10.07, 46.11], [0.95, 0.98, 46.11], [2.85, 10.07, 46.11], [6.64, 10.07, 43.36], [0.96, 0.98, 43.36], [2.85, 10.07, 43.36], [4.74, 0.98, 43.36], [0.96, 0.98, 40.62], [2.86, 10.07, 40.62], [4.75, 0.98, 40.62], [6.64, 10.07, 40.62], [2.86, 10.07, 37.88], [4.75, 0.98, 37.88], [6.65, 10.07, 37.88], [0.97, 0.98, 37.88], [4.71, 0.99, 34.98], [6.61, 10.08, 35.17], [0.92, 0.99, 34.98], [2.83, 10.08, 35.17], [6.66, 10.08, 32.56], [0.96, 0.97, 32.22], [2.87, 2.77, 32.5], [4.75, 0.97, 32.22], [6.63, 2.8, 54.26], [0.95, 4.61, 54.51], [2.84, 2.8, 54.26], [4.74, 4.61, 54.51], [0.95, 4.62, 51.73], [2.84, 2.8, 51.59], [4.74, 4.62, 51.73], [6.63, 2.8, 51.59], [2.84, 2.8, 48.85], [4.74, 4.62, 48.85], [6.63, 2.8, 48.85], [0.95, 4.62, 48.85], [4.74, 4.62, 46.11], [6.63, 2.8, 46.11], [0.95, 4.62, 46.11], [2.85, 2.8, 46.11], [6.64, 2.8, 43.36], [0.96, 4.62, 43.36], [2.85, 2.8, 43.36], [4.74, 4.62, 43.36], [0.96, 4.62, 40.62], [2.86, 2.8, 40.62], [4.75, 4.62, 40.62], [6.64, 2.8, 40.62], [2.86, 2.8, 37.88], [4.75, 4.62, 37.88], [6.65, 2.8, 37.88], [0.97, 4.62, 37.88], [4.71, 4.61, 35.05], [6.61, 2.79, 35.15], [0.93, 4.61, 35.05], [2.83, 2.79, 35.15], [6.66, 2.77, 32.5], [0.96, 4.58, 32.32], [2.88, 6.45, 32.54], [4.75, 4.58, 32.32]], "largest_force_eV_per_A": 0.07}, "notes_on_the_results": {"warnings": ["The calculated cell of GeSe differs in shape from its measured one by over 5%, so the fit and the strains may not be the real crystal's."]}, "run_times": ["structure search with the learned potential PET-MAD and D3 (188 atoms): 365 s on 16 vCPUs (AMD EPYC).", "r²SCAN+rVV10 potentials and edges of a bulk crystal in our DFT code, 2 runs (4 to 8 atoms): 7 to 10 s each on 16 vCPUs (AMD EPYC).", "HSE06 band edges of a bulk crystal in our DFT code, 2 runs (4 to 8 atoms): 10 to 18 s each on 16 vCPUs (AMD EPYC).", "r²SCAN+rVV10 relaxation of a slab in our DFT code, 3 runs (80 to 188 atoms): 123 to 2,107 s each on 16 vCPUs (Intel Xeon).", "r²SCAN+rVV10 single point of a slab in our DFT code (188 atoms): 1,108 s on 60 vCPUs (Intel Xeon).", "r²SCAN+rVV10 single point of a slab in our DFT code, 2 runs (80 to 108 atoms): 139 to 326 s each on 16 vCPUs (Intel Xeon)."]}